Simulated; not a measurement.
{"formula": "Au2O3", "space_group": "Fdd2", "property": "point defect", "of": {"defect": "F on O's site", "site": ["O", "8a", 0, 0, 0.0648]}, "method": {"name": "HSE06 supercell at one k-point, with the atoms held where r²SCAN left them after a search in PBEsol, and corrected for its size", "program": "VASP 6.6.1, with our DFT code for the band gap and the permittivities, and pydefect 0.10.1 for the correction", "known_error": "Twenty donors' levels were 0.13 eV from measured ones on average, but the eight deeper than 0.1 eV were 0.3 off and the worst 1.2."}, "notes": ["Charges from +1 to −1 were calculated, in a supercell of 80 atoms whose images lie 10.5 Å apart. There, at one mean-value k-point, away from Γ, VASP relaxed twelve defect structures with PBEsol, and then, with r²SCAN, the best at each charge that the defect held. A relaxation stops, often at its first step in the second functional, once it is predicted to gain under 4 meV more in the first or 8 meV in the second, and that gain is counted. One that runs out of steps may have up to 50 meV left. The size correction (after Kumagai and Oba) uses a static permittivity of 6.1 to 11.2 by axis. Of two sites it is on the one that is lowest at a charge of +1, by 0.67 eV in PBEsol. Its other charges were started only there, and on another site its levels may differ.", "Each charge's spin was chosen at a k-point that splits degenerate levels, and in PBEsol unless another came close there, so a higher one may be the true one. Only the nearest neighbours are listed, so longer bonds may be left out.", "The remaining notes are on the crystal's structure and ground state.", "In our tests on compounds of Rh, Ir, Pd, Pt or Au with oxygen or a halogen, the gap in r²SCAN was typically 30 to 50% narrower than HSE06's, which may itself be too wide."], "caution": "Some of these results are doubtful; see the notes after them.", "values": {"host_band_gap_eV": 2.52, "stable_charges": [1, 0, -1], "transition_levels": [{"charges": "+1/0", "above_valence_band_eV": 1.52, "below_conduction_band_eV": 1.0}, {"charges": "0/-1", "above_valence_band_eV": 2.0, "below_conduction_band_eV": 0.51}]}, "structure": {"cell": {"a": 10.539, "b": 12.871, "c": 3.907}, "sites": [["Au", "16b", 0.1168, 0.2045, 0], ["O", "8a", 0, 0, 0.0648], ["O", "16b", 0.0188, 0.3321, 0.1348]], "relaxed_in": "r²SCAN", "starting_structure": "a measured one from the Crystallography Open Database"}, "ground_state": {"method": "r²SCAN", "program": "our DFT code", "energy_above_hull_meV_per_atom": 0, "magnetic_order": "none"}, "notes_on_the_results": {"notes": ["VASP then ran HSE06 on three of the defect's structures and on the perfect cell, with the atoms held. Those are the states that were stable in r²SCAN or might become so, and the hybrid hasn't tested any other charge. The valence-band top is the perfect cell's highest level, moved by r²SCAN's step from its k-point to the true top, and the gap of 2.5 eV is HSE06's by our DFT code. These values leave out spin–orbit coupling, which narrows the ground state's gap by 0.02 eV.", "As the Fermi level rises through the gap, the defect's charge goes from +1 to 0, then −1. (+1/0) lies 1.52 eV above the valence-band top and 1.00 eV below the conduction-band bottom. (0/−1) lies 2.00 eV above the valence-band top and 0.51 eV below the conduction-band bottom.", "Counting from the valence-band top, the study from r²SCAN's energies, in the same gap, has (+1/0) at 1.52 eV; (0/−1) at 2.05 eV.", "At a charge of +1, it has 2 Au at 2.06 Å, where O had 2 Au at 1.96 Å. At a charge of 0, with one unpaired electron and 52% of the atoms' spin on one Au, it has 2 Au at 2.06 to 2.16 Å, where O had 2 Au at 1.96 Å. At a charge of −1, with two unpaired electrons and 54% of the atoms' spin on two Au, it has 2 Au at 2.17 Å, where O had 2 Au at 1.96 Å, and lies 0.3 Å off the site.", "At a charge of 0, HSE06 leaves a force of 1.1 eV/Å, net of any in the perfect cell, on an atom, so that state might gain up to some tenths of an eV by relaxing.", "In r²SCAN another spin lay about as low at a charge of −1. The hybrid wasn't run with that spin, so such a charge may be more stable than it seems here.", "HSE06 often makes so wide a gap too narrow, by a few tenths of an eV or, in the widest, by over 2 eV, so levels may lie further from one edge or both than is given, and one just inside the true gap may be missed."]}, "run_times": {"this_property": ["Our DFT code, r²SCAN single point (10 atoms, 81 k-points): 7 s on 4 vCPUs (AMD EPYC).", "Our DFT code, HSE06 single point with band energies (10 atoms, 162 k-points, bands at 3 k-points): 98 s on 16 vCPUs (AMD EPYC).", "Our DFT code, r²SCAN single point with band energies (10 atoms, 192 k-points, bands at 4 k-points): 13 s on 4 vCPUs (AMD EPYC).", "Our DFT code, r²SCAN DFPT Γ-point phonons, permittivity and Born charges with their ground state (10 atoms, 160 k-points, further k-points of its own for the field's response): 37 s on 16 vCPUs (AMD EPYC).", "pydefect, finite-size charge corrections, 15 runs: 2 to 3 s each on 4 vCPUs (AMD EPYC), summing to 33 s.", "Its runs, timed or not, include those on the perfect crystal, and the semilocal search for the defect's structures."]}}